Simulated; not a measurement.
{"formula": "Ni12GaB5", "space_group": "Immm", "property": "electric field gradients and quadrupole couplings", "method": {"name": "r²SCAN", "program": "our DFT code", "known_error": "In our tests on 74 crystals, 83 quadrupole couplings of various elements lay typically 10% from the measured ones, and within 25% four times in five, though small ones can be far off."}, "notes": ["The gradients are for atoms at rest. Vzz is the tensor's principal value of largest size. A coupling is the size of eQVzz/h, for the isotope's tabulated quadrupole moment Q (Stone, IAEA, INDC(NDS)-0833, 2021). A site's number counts its element's sites in the structure's order."], "caution": "Some of these results are doubtful; see the notes after them.", "structure": {"cell": {"a": 6.63, "b": 6.661, "c": 7.471}, "sites": [["Ni", "8l", 0, 0.1864, 0.2743], ["Ni", "8m", 0.3122, 0, 0.1764], ["Ni", "8n", 0.2162, 0.3173, 0], ["Ga", "2a", 0, 0, 0], ["B", "2c", 0.5, 0.5, 0], ["B", "4h", 0, 0.3492, 0.5], ["B", "4j", 0.5, 0, 0.3811]], "relaxed_in": "r²SCAN", "starting_structure": "a calculated one from the Alexandria database"}, "values": {"sites": {"Ni1": {"Vzz_1e21_V_per_m2": 3.58, "asymmetry": 0.58, "isotope": "61Ni", "quadrupole_coupling_size_MHz": 14.0, "highest_NQR_line_MHz": 7.4}, "Ni2": {"Vzz_1e21_V_per_m2": -4.06, "asymmetry": 0.84, "isotope": "61Ni", "quadrupole_coupling_size_MHz": 15.9, "highest_NQR_line_MHz": 8.83}, "Ni3": {"Vzz_1e21_V_per_m2": -3.48, "asymmetry": 0.95, "isotope": "61Ni", "quadrupole_coupling_size_MHz": 13.6, "highest_NQR_line_MHz": 7.78}, "Ga": {"Vzz_1e21_V_per_m2": -3.95, "asymmetry": 0.57, "Vzz_axis": "along c", "isotope": "69Ga", "quadrupole_coupling_size_MHz": 16.3, "highest_NQR_line_MHz": 8.6}, "B1": {"Vzz_1e21_V_per_m2": -0.83, "asymmetry": 0.29, "isotope": "11B", "quadrupole_coupling_size_MHz": 0.815, "highest_NQR_line_MHz": 0.413}, "B2": {"Vzz_1e21_V_per_m2": 0.82, "asymmetry": 0.8, "isotope": "11B", "quadrupole_coupling_size_MHz": 0.803, "highest_NQR_line_MHz": 0.442}, "B3": {"Vzz_1e21_V_per_m2": 0.58, "asymmetry": 0.15, "isotope": "11B", "quadrupole_coupling_size_MHz": 0.566, "highest_NQR_line_MHz": 0.284}}}, "ground_state": {"method": "r²SCAN", "program": "our DFT code", "energy_above_hull_meV_per_atom": 39, "magnetic_order": "none"}, "notes_on_the_results": {"notes": ["By Löwdin's projections, Ga's p orbital along the axis of Vzz holds 0.96 electrons, and the two across it 0.90 each on average. These counts move charge from anions to cations, so they compare only between sites with like neighbours, and to about 0.03 electron. In our tests an imbalance of under 0.2 electron followed the gradient poorly.", "The gradient at Ni1, Ni2 and Ni3 is less sure than the known error says. In our repeats of gradients over 0.3 × 10²¹ V/m² that passed our other checks, our DFT code's and VASP's sizes differed by over a quarter at 17 of 48 sites of Ni and 12 of 44 of Ir, against 4% of all others.", "At Ni1, Ni2, Ni3, B1, B2 and B3, a coarser mesh of k-points may change the gradient by up to a quarter, or by 0.04 × 10²¹ V/m² where it is small.", "Where the asymmetry is near 1, Vzz's sign and axis say little."]}, "run_times": {"this_property": ["Our DFT code, r²SCAN single point with electric field gradients, 2 runs (18 atoms): 17 s (8×8×8 k-mesh) and 41 s (11×11×11 k-mesh) on 16 vCPUs.", "Our DFT code, r²SCAN single point (18 atoms, 8×8×8 k-mesh): 25 s on 16 vCPUs (AMD EPYC).", "Together these used 22 vCPU-minutes."]}}